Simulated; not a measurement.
{"formula": "Mg4Co", "space_group": "Ibam", "property": "magnetic ground state among collinear orders", "method": {"name": "r²SCAN", "program": "dft", "known_error": "On metals of V to Ni other than oxides and halides in our tests, it told rightly whether a magnet has a net moment or is an antiferromagnet in 82 of 96, made strong magnets' net moments 14% too large on average, and gave moments to 13 of 22 that have no magnetic order. Its competing phases and elements may have used any of our builds. Put on one zero, their energies agreed within 0.13 meV per atom in nine of ten, but about one magnetic run in fifty ended in another state."}, "notes": ["The moments are spins alone, and a site's is that within a sphere whose radius is about 0.4 of its atom's shortest bond.", "Moments that are too large can reverse the polarisation's sign, as they do in iron.", "r²SCAN puts the magnetic metals Cr, Fe and Co too low in energy beside many of their compounds, so one that has been made can seem unstable, most of all where that element is among its competing phases.", "In our tests r²SCAN made most magnetic metals' net moments too large, a few by over half. A weak moment can be several times too large, and even a large one may not be real."], "caution": "Some of these results are doubtful; see the notes after them.", "structure": {"cell": {"a": 5.92, "b": 12.886, "c": 5.104}, "sites": [["Mg", "8j", 0.1473, 0.1752, 0], ["Mg", "8j", 0.1596, 0.4141, 0], ["Co", "4a", 0, 0, 0.25]], "relaxed_in": "r²SCAN", "starting_structure": "a calculated one from the Alexandria database"}, "values": {"magnetic_order": "ferromagnetic", "kind_of_order_is_decided_in_this_method": false, "net_moment_μB_per_formula_unit": 1.36, "magnetisation_T": 0.16, "site_moments_μB": {"Co": 1.55}, "spin_polarisation_at_fermi_level_percent": -3, "list_of_orders": [{"order": "parallel spins", "energy_meV_per_magnetic_atom": 0}, {"order": "spins opposed in none of the Co–Co pairs at 2.55 Å, none at 5.92 Å and half at 7.09 Å", "energy_meV_per_magnetic_atom": 8.8}, {"order": "spins opposed in none of the Co–Co pairs at 2.55 Å, none at 5.92 Å and all at 7.09 Å", "energy_meV_per_magnetic_atom": 18.8}, {"order": "spins opposed in none of the Co–Co pairs at 2.55 Å, all at 5.92 Å and half at 7.09 Å", "energy_meV_per_magnetic_atom": 44}, {"order": "spins opposed in all of the Co–Co pairs at 2.55 Å, all at 5.92 Å and half at 7.09 Å", "energy_meV_per_magnetic_atom": 243}]}, "ground_state": {"method": "r²SCAN", "program": "dft", "energy_above_hull_meV_per_atom": 89}, "notes_on_the_results": {"notes": ["By their coarse meshes of k-points, the list's energies can be several meV off.", "The polarisation is averaged over about 0.1 eV, and is negative since it favours the minority spin.", "The magnetic order is undecided, since the lowest states are too close to rank with confidence. One of them has opposed spins and no net moment, and the values are for another.", "This is the lowest state found from ten collinear starts. The list's distances and energies, per Co, are from rougher runs with fewer k-points, on the structure relaxed from parallel spins. With the two compared states relaxed and with the full k-points, the best other state lies 3.5 meV per Co higher. The list leaves out further states, from +130 up."]}}